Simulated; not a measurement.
{"material": "amorphous Hf₀.₇Ga₀.₃O₁.₈₅ on InGaP₂", "family": "amorphous insulators on silicon, germanium and other cubic channels", "design": {"channel": "InGaP2", "host": "Hf", "guest": "Ga", "share": 0.3, "nitrogen": 0}, "what": "one periodic stack of amorphous Hf₀.₇Ga₀.₃O₁.₈₅ and InGaP₂(001), with two interfaces", "formula": "Ga38Hf33In24O99P40", "method": "A stack is periodic, with two abrupt interfaces on InGaP₂(001), and has no native oxide, interlayer, hydrogen or fixed charge. Both of the channel's faces end in Ga and In. The insulator has just enough extra anions to take the electrons of the faces' cut bonds. The channel is an unstrained, ordered cell of eight atoms, and not a random alloy. The insulator was melted and quenched between the faces by the learned potential PET-MAD, with every mass set to 25 u, under restraints that keep the channel whole, its back bonds free of anions, the anions apart and the film unpolarised. Then r²SCAN relaxed it for up to about eight steps at one k-point, with the channel's inner planes held, and lined up the two sides by the potentials at their atoms. The insulator's edges are medians over 6 cells of the glass alone, which PET-MAD quenched and r²SCAN relaxed. They are from PBE0 with 1/ε∞ of exact exchange, in one snapshot of PET-MAD's zero-point and 300 K vibrations. The channel's edges are HSE06's at r²SCAN's lattice, with the valence edge raised as spin–orbit coupling raises r²SCAN's. The code is our DFT code, but for the channel's lattice and spin–orbit shift and the glass's ε∞, which are VASP's.", "check_against_measurements": {"summary": "This method failed its check, against internal photoemission from one group on 12 channels and photoemission from seven groups on silicon. Between channels, a change in the insulator's conduction edge over the channel's valence edge was 0.68 eV off (root mean square), where 0.5 was allowed and predicting no change gives 0.70. A change of insulator was 0.69 eV off for electrons, against 0.64, and 0.87 for holes, against 0.92. Without silica, both were about twice as far off as predicting no change. Against internal photoemission, the conduction edges of insulators other than silica lay 0.5 eV too low on silicon, on average, and 0.5 eV too high on germanium. Barriers for holes were 0.7 eV too high on average, and Al₂O₃'s and HfO₂'s on silicon 0.9 to 2.3 eV too high. Nine of the alloy channels weren't compared, SiGe among them. The channel's gap, which the barrier for electrons subtracts, is unchecked, as are the density, the permittivity and the bonds.", "properties": {}}, "caveats": ["The potential feels no long-range field, and it sets where the ions near the interface end up, and so the interface's dipole. Melting eight pairs again in r²SCAN moved their mean barriers by up to 0.7 eV, and the standard errors leave that out.", "A stack has a gap if r²SCAN gives it over 0.3 eV at its one k-point. The others are averaged in, and the mean is unsound if they are the majority.", "By our own rule, a cell is partly crystallised if its cations' strongest Bragg peak is over half a perfect crystal's. Glassy ones have 0.15 to 0.4 of it, and some lie between.", "The hybrid's gaps of these glasses can miss those of real films by about 2 eV either way. Silica's is 9.9 eV against a measured 8.9 (Afanas'ev and Stesmans, 2000)."], "this_stack": {"electron_barrier_ev": 1.647, "hole_barrier_ev": 2.58, "r2scan_gap_at_one_k_point_ev": 1.664}, "mean_of_all_stacks": {"electron_barrier_ev": 1.644, "hole_barrier_ev": 2.582, "percent_with_a_gap": 100.0}, "partly_crystallised": false, "strongest_bragg_peak_of_the_cations": 0.233, "mean_atom_of_the_channel_faces": {"bonds_to_insulator_anions": 2.375, "bonds_to_insulator_cations": 0.125, "bonds_along_the_face": 0.0, "share_with_under_four_bonds": 0.0}, "largest_force_left_ev_angstrom": 0.105, "quench_ps": 13.8, "structure_from_learned_potential": {"lattice_angstrom": [[11.355, 0.0, 0.0], [0.0, 11.355, 0.0], [0.0, 0.0, 31.068]], "sites_fractional": [["Ga", 0.9986, 0.9858, 0.4309], ["In", 0.1958, 0.2063, 0.4553], ["Ga", 0.9815, 0.4824, 0.4531], ["In", 0.2687, 0.8039, 0.4779], ["Ga", 0.5028, 0.0171, 0.4569], ["In", 0.7581, 0.2414, 0.4614], ["Ga", 0.5319, 0.5232, 0.4562], ["In", 0.757, 0.7842, 0.4718], ["P", 0.1113, 0.3703, 0.4094], ["P", 0.3752, 0.1315, 0.4137], ["P", 0.1333, 0.8488, 0.4083], ["P", 0.3903, 0.6432, 0.4191], ["P", 0.6213, 0.3716, 0.4139], ["P", 0.8777, 0.1308, 0.4045], ["P", 0.6179, 0.8808, 0.4151], ["P", 0.8705, 0.6328, 0.4177], ["Ga", 0.0003, 0.2536, 0.3625], ["In", 0.2522, 0.9977, 0.365], ["Ga", 0.9957, 0.7371, 0.3669], ["In", 0.2591, 0.5078, 0.37], ["Ga", 0.499, 0.2533, 0.3668], ["In", 0.7435, 0.9954, 0.364], ["Ga", 0.5006, 0.7534, 0.3681], ["In", 0.7506, 0.5031, 0.3669], ["P", 0.1144, 0.125, 0.3198], ["P", 0.3856, 0.375, 0.3198], ["P", 0.1144, 0.625, 0.3198], ["P", 0.3856, 0.875, 0.3198], ["P", 0.6144, 0.125, 0.3198], ["P", 0.8856, 0.375, 0.3198], ["P", 0.6144, 0.625, 0.3198], ["P", 0.8856, 0.875, 0.3198], ["Ga", 0.0, 0.0, 0.2741], ["In", 0.25, 0.25, 0.2741], ["Ga", 0.0, 0.5, 0.2741], ["In", 0.25, 0.75, 0.2741], ["Ga", 0.5, 0.0, 0.2741], ["In", 0.75, 0.25, 0.2741], ["Ga", 0.5, 0.5, 0.2741], ["In", 0.75, 0.75, 0.2741], ["P", 0.1144, 0.375, 0.2284], ["P", 0.3856, 0.125, 0.2284], ["P", 0.1144, 0.875, 0.2284], ["P", 0.3856, 0.625, 0.2284], ["P", 0.6144, 0.375, 0.2284], ["P", 0.8856, 0.125, 0.2284], ["P", 0.6144, 0.875, 0.2284], ["P", 0.8856, 0.625, 0.2284], ["Ga", 0.0, 0.25, 0.1827], ["In", 0.25, 0.0, 0.1827], ["Ga", 0.0, 0.75, 0.1827], ["In", 0.25, 0.5, 0.1827], ["Ga", 0.5, 0.25, 0.1827], ["In", 0.75, 0.0, 0.1827], ["Ga", 0.5, 0.75, 0.1827], ["In", 0.75, 0.5, 0.1827], ["P", 0.1144, 0.125, 0.1371], ["P", 0.3856, 0.375, 0.1371], ["P", 0.1144, 0.625, 0.1371], ["P", 0.3856, 0.875, 0.1371], ["P", 0.6144, 0.125, 0.1371], ["P", 0.8856, 0.375, 0.1371], ["P", 0.6144, 0.625, 0.1371], ["P", 0.8856, 0.875, 0.1371], ["Ga", 0.0102, 0.9923, 0.0918], ["In", 0.25, 0.2475, 0.0882], ["Ga", 0.0048, 0.4926, 0.0914], ["In", 0.2581, 0.7436, 0.0924], ["Ga", 0.5012, 0.0052, 0.0892], ["In", 0.7556, 0.2431, 0.0893], ["Ga", 0.5027, 0.4945, 0.0909], ["In", 0.7492, 0.7504, 0.0924], ["P", 0.1101, 0.3689, 0.0407], ["P", 0.3864, 0.1233, 0.0402], ["P", 0.1354, 0.8736, 0.0466], ["P", 0.3866, 0.6164, 0.0451], ["P", 0.6188, 0.3725, 0.0439], ["P", 0.8927, 0.1092, 0.0469], ["P", 0.6196, 0.8762, 0.0431], ["P", 0.8869, 0.6198, 0.0494], ["Ga", 0.999, 0.2234, 0.9942], ["In", 0.2721, 0.9802, 0.9896], ["Ga", 0.0153, 0.7371, 0.0095], ["In", 0.2404, 0.5088, 0.9963], ["Ga", 0.4903, 0.2685, 0.9961], ["In", 0.7931, 0.9537, 0.0002], ["Ga", 0.507, 0.7406, 0.0024], ["In", 0.7418, 0.5157, 0.0021], ["O", 0.4027, 0.3894, 0.9688], ["O", 0.8351, 0.6895, 0.6624], ["O", 0.0019, 0.505, 0.8873], ["O", 0.9078, 0.9061, 0.4733], ["O", 0.6488, 0.8733, 0.8335], ["O", 0.5827, 0.1542, 0.4822], ["Hf", 0.0294, 0.997, 0.664], ["Ga", 0.38, 0.5344, 0.54], ["Hf", 0.9567, 0.4911, 0.8207], ["O", 0.8628, 0.4158, 0.69], ["O", 0.4732, 0.5171, 0.6828], ["O", 0.43, 0.1454, 0.8511], ["O", 0.4328, 0.4327, 0.4934], ["Hf", 0.4508, 0.3587, 0.7206], ["O", 0.2668, 0.5842, 0.9285], ["O", 0.0821, 0.6256, 0.9728], ["O", 0.7996, 0.1989, 0.7625], ["Hf", 0.0285, 0.9563, 0.9339], ["O", 0.3215, 0.1077, 0.9356], ["Ga", 0.236, 0.9071, 0.5872], ["O", 0.9497, 0.3097, 0.8473], ["O", 0.6674, 0.6234, 0.843], ["Ga", 0.1041, 0.6053, 0.9142], ["O", 0.9209, 0.0937, 0.6273], ["O", 0.368, 0.2971, 0.7808], ["Hf", 0.7688, 0.2576, 0.8264], ["O", 0.1453, 0.7977, 0.7944], ["O", 0.7194, 0.8954, 0.7497], ["Hf", 0.5533, 0.3103, 0.5992], ["O", 0.0373, 0.6441, 0.6037], ["Hf", 0.775, 0.2707, 0.7047], ["O", 0.0883, 0.6096, 0.6926], ["O", 0.1371, 0.3291, 0.7716], ["O", 0.1625, 0.5132, 0.815], ["O", 0.9581, 0.8749, 0.8832], ["O", 0.7932, 0.5104, 0.9365], ["Ga", 0.0132, 0.1538, 0.8382], ["O", 0.0471, 0.0942, 0.8919], ["Ga", 0.2552, 0.3153, 0.5589], ["O", 0.2764, 0.3517, 0.8942], ["O", 0.6483, 0.8304, 0.5227], ["O", 0.9094, 0.6596, 0.825], ["Hf", 0.7239, 0.8221, 0.6903], ["O", 0.2347, 0.4792, 0.5558], ["Hf", 0.4663, 0.6444, 0.7332], ["O", 0.0184, 0.0958, 0.7825], ["Hf", 0.5455, 0.1126, 0.675], ["O", 0.6427, 0.339, 0.5396], ["O", 0.7869, 0.6694, 0.741], ["O", 0.4176, 0.915, 0.4936], ["O", 0.9162, 0.1292, 0.5286], ["Hf", 0.2529, 0.8894, 0.7515], ["O", 0.4146, 0.2635, 0.5547], ["O", 0.7314, 0.1107, 0.6833], ["O", 0.7009, 0.6501, 0.5914], ["O", 0.1763, 0.2084, 0.8456], ["O", 0.1525, 0.2599, 0.5174], ["Hf", 0.5807, 0.4663, 0.8256], ["O", 0.1905, 0.8812, 0.9347], ["O", 0.0577, 0.3136, 0.941], ["Ga", 0.5124, 0.2885, 0.5067], ["Ga", 0.7693, 0.0521, 0.6267], ["O", 0.1428, 0.7123, 0.8711], ["O", 0.7318, 0.7874, 0.9082], ["Ga", 0.1168, 0.7216, 0.6488], ["O", 0.4385, 0.9052, 0.8855], ["O", 0.6028, 0.2934, 0.818], ["Ga", 0.012, 0.7878, 0.8356], ["O", 0.6172, 0.3182, 0.6959], ["O", 0.4899, 0.7335, 0.6068], ["Hf", 0.4913, 0.8179, 0.5459], ["Hf", 0.568, 0.5865, 0.6316], ["O", 0.4003, 0.9279, 0.5864], ["Hf", 0.8716, 0.7419, 0.5988], ["Ga", 0.235, 0.6657, 0.8175], ["Hf", 0.8981, 0.3724, 0.916], ["O", 0.6714, 0.4359, 0.6148], ["O", 0.2558, 0.0732, 0.7628], ["O", 0.7676, 0.8878, 0.6303], ["Ga", 0.7303, 0.1645, 0.9345], ["O", 0.4355, 0.2528, 0.6515], ["O", 0.1735, 0.0317, 0.6183], ["Hf", 0.9967, 0.9745, 0.5236], ["O", 0.8386, 0.0877, 0.8355], ["Ga", 0.9848, 0.2714, 0.5275], ["Hf", 0.2593, 0.1628, 0.6512], ["Hf", 0.1714, 0.4937, 0.7395], ["Hf", 0.725, 0.5139, 0.5509], ["O", 0.9143, 0.9691, 0.7122], ["Hf", 0.7752, 0.9323, 0.876], ["O", 0.1019, 0.1003, 0.9711], ["O", 0.9046, 0.8652, 0.5572], ["O", 0.6512, 0.0538, 0.8937], ["O", 0.9933, 0.5126, 0.7579], ["O", 0.3818, 0.0297, 0.6651], ["Hf", 0.427, 0.854, 0.6522], ["O", 0.982, 0.3824, 0.5687], ["O", 0.4136, 0.9393, 0.7888], ["O", 0.4968, 0.1645, 0.7342], ["O", 0.2954, 0.6132, 0.7591], ["O", 0.2795, 0.3926, 0.7064], ["O", 0.398, 0.8292, 0.9703], ["Hf", 0.1814, 0.2047, 0.9137], ["O", 0.6433, 0.5721, 0.4981], ["O", 0.3642, 0.7338, 0.8428], ["Ga", 0.4901, 0.8329, 0.8243], ["O", 0.122, 0.156, 0.6924], ["O", 0.5183, 0.4842, 0.7626], ["Hf", 0.9044, 0.5763, 0.7054], ["O", 0.5808, 0.459, 0.8936], ["O", 0.8945, 0.3589, 0.4847], ["O", 0.1638, 0.886, 0.5347], ["O", 0.0972, 0.0572, 0.4716], ["O", 0.0728, 0.558, 0.4923], ["O", 0.2083, 0.2761, 0.6109], ["O", 0.583, 0.7108, 0.6842], ["O", 0.878, 0.5992, 0.5477], ["O", 0.571, 0.1781, 0.9546], ["Hf", 0.7401, 0.742, 0.7975], ["O", 0.4748, 0.6526, 0.9142], ["Hf", 0.052, 0.5319, 0.554], ["Hf", 0.2594, 0.3587, 0.8267], ["O", 0.6267, 0.6479, 0.9781], ["O", 0.6304, 0.1502, 0.6127], ["Hf", 0.4764, 0.0704, 0.9034], ["O", 0.8748, 0.8707, 0.809], ["O", 0.5541, 0.725, 0.7795], ["O", 0.1524, 0.9098, 0.7041], ["O", 0.8478, 0.2671, 0.9681], ["O", 0.9378, 0.8524, 0.9778], ["O", 0.3772, 0.6915, 0.5241], ["Hf", 0.3364, 0.7732, 0.91], ["Ga", 0.1317, 0.1769, 0.7511], ["O", 0.2548, 0.787, 0.6294], ["O", 0.7867, 0.4361, 0.8133], ["O", 0.3708, 0.7965, 0.7125], ["O", 0.7628, 0.2751, 0.8921], ["Hf", 0.4129, 0.1203, 0.7884], ["O", 0.4025, 0.4709, 0.8423], ["O", 0.0068, 0.8387, 0.6376], ["Hf", 0.4095, 0.4738, 0.9099], ["Hf", 0.6583, 0.6295, 0.9112], ["Hf", 0.8496, 0.0117, 0.7679], ["O", 0.5788, 0.9348, 0.6729], ["O", 0.8326, 0.027, 0.9384], ["O", 0.4762, 0.4924, 0.5853]]}, "structure_after_r2scan": {"lattice_angstrom": [[11.355, 0.0, 0.0], [0.0, 11.355, 0.0], [0.0, 0.0, 31.068]], "sites_fractional": [["Ga", 0.9883, 0.9891, 0.4337], ["In", 0.1852, 0.2042, 0.4555], ["Ga", 0.9762, 0.4897, 0.4523], ["In", 0.2486, 0.8157, 0.4797], ["Ga", 0.4934, 0.0192, 0.4565], ["In", 0.7598, 0.2319, 0.469], ["Ga", 0.5267, 0.5269, 0.4524], ["In", 0.7468, 0.789, 0.4736], ["P", 0.1084, 0.3736, 0.4099], ["P", 0.3683, 0.1356, 0.4136], ["P", 0.124, 0.8534, 0.4098], ["P", 0.385, 0.6489, 0.4179], ["P", 0.623, 0.3674, 0.4159], ["P", 0.8726, 0.1353, 0.4054], ["P", 0.6119, 0.8831, 0.4155], ["P", 0.8648, 0.6386, 0.4175], ["Ga", 0.9991, 0.2537, 0.3631], ["In", 0.2498, 0.9965, 0.3655], ["Ga", 0.9923, 0.7369, 0.3666], ["In", 0.2595, 0.5081, 0.3702], ["Ga", 0.4997, 0.2548, 0.3674], ["In", 0.7428, 0.9956, 0.3647], ["Ga", 0.4993, 0.7531, 0.3677], ["In", 0.7488, 0.5012, 0.3677], ["P", 0.1144, 0.125, 0.3198], ["P", 0.3856, 0.375, 0.3198], ["P", 0.1144, 0.625, 0.3198], ["P", 0.3856, 0.875, 0.3198], ["P", 0.6144, 0.125, 0.3198], ["P", 0.8856, 0.375, 0.3198], ["P", 0.6144, 0.625, 0.3198], ["P", 0.8856, 0.875, 0.3198], ["Ga", 0.0, 0.0, 0.2741], ["In", 0.25, 0.25, 0.2741], ["Ga", 0.0, 0.5, 0.2741], ["In", 0.25, 0.75, 0.2741], ["Ga", 0.5, 0.0, 0.2741], ["In", 0.75, 0.25, 0.2741], ["Ga", 0.5, 0.5, 0.2741], ["In", 0.75, 0.75, 0.2741], ["P", 0.1144, 0.375, 0.2284], ["P", 0.3856, 0.125, 0.2284], ["P", 0.1144, 0.875, 0.2284], ["P", 0.3856, 0.625, 0.2284], ["P", 0.6144, 0.375, 0.2284], ["P", 0.8856, 0.125, 0.2284], ["P", 0.6144, 0.875, 0.2284], ["P", 0.8856, 0.625, 0.2284], ["Ga", 0.0, 0.25, 0.1827], ["In", 0.25, 0.0, 0.1827], ["Ga", 0.0, 0.75, 0.1827], ["In", 0.25, 0.5, 0.1827], ["Ga", 0.5, 0.25, 0.1827], ["In", 0.75, 0.0, 0.1827], ["Ga", 0.5, 0.75, 0.1827], ["In", 0.75, 0.5, 0.1827], ["P", 0.1144, 0.125, 0.1371], ["P", 0.3856, 0.375, 0.1371], ["P", 0.1144, 0.625, 0.1371], ["P", 0.3856, 0.875, 0.1371], ["P", 0.6144, 0.125, 0.1371], ["P", 0.8856, 0.375, 0.1371], ["P", 0.6144, 0.625, 0.1371], ["P", 0.8856, 0.875, 0.1371], ["Ga", 0.0091, 0.9933, 0.0916], ["In", 0.2494, 0.2483, 0.0881], ["Ga", 0.0041, 0.4935, 0.0912], ["In", 0.257, 0.7448, 0.0921], ["Ga", 0.5005, 0.0061, 0.0891], ["In", 0.7541, 0.2443, 0.0893], ["Ga", 0.5016, 0.4958, 0.0905], ["In", 0.7482, 0.7514, 0.092], ["P", 0.1099, 0.3709, 0.0402], ["P", 0.3864, 0.1249, 0.0398], ["P", 0.1344, 0.8756, 0.0459], ["P", 0.3862, 0.6186, 0.0442], ["P", 0.6175, 0.3742, 0.0432], ["P", 0.8926, 0.1114, 0.0465], ["P", 0.6184, 0.8782, 0.0427], ["P", 0.8859, 0.6207, 0.0488], ["Ga", 0.9985, 0.2273, 0.9938], ["In", 0.2708, 0.9836, 0.9889], ["Ga", 0.0144, 0.7389, 0.0089], ["In", 0.2398, 0.5113, 0.9956], ["Ga", 0.4883, 0.2708, 0.9952], ["In", 0.7927, 0.9562, 0.0001], ["Ga", 0.5049, 0.7445, 0.001], ["In", 0.7387, 0.5197, 0.0011], ["O", 0.4016, 0.3931, 0.968], ["O", 0.8227, 0.6861, 0.662], ["O", 0.9997, 0.5098, 0.8865], ["O", 0.8942, 0.9162, 0.4762], ["O", 0.6495, 0.8826, 0.8287], ["O", 0.5735, 0.1543, 0.4821], ["Hf", 0.0241, 0.0139, 0.6613], ["Ga", 0.3673, 0.5405, 0.5345], ["Hf", 0.9552, 0.4948, 0.8201], ["O", 0.8629, 0.4087, 0.6899], ["O", 0.46, 0.5174, 0.6824], ["O", 0.4278, 0.1476, 0.8499], ["O", 0.4245, 0.4382, 0.4894], ["Hf", 0.4512, 0.3622, 0.7208], ["O", 0.2658, 0.5906, 0.9267], ["O", 0.0812, 0.6271, 0.9722], ["O", 0.7839, 0.1972, 0.7636], ["Hf", 0.0274, 0.9597, 0.934], ["O", 0.3216, 0.1115, 0.9348], ["Ga", 0.2234, 0.9256, 0.5876], ["O", 0.948, 0.3139, 0.8472], ["O", 0.6624, 0.6306, 0.8407], ["Ga", 0.1024, 0.6105, 0.9135], ["O", 0.9161, 0.0723, 0.611], ["O", 0.3672, 0.3018, 0.7801], ["Hf", 0.7642, 0.2628, 0.827], ["O", 0.1421, 0.8012, 0.7927], ["O", 0.7449, 0.8956, 0.7419], ["Hf", 0.5448, 0.3058, 0.5943], ["O", 0.0277, 0.6591, 0.6015], ["Hf", 0.7752, 0.2632, 0.7043], ["O", 0.0787, 0.6096, 0.6903], ["O", 0.1337, 0.332, 0.7715], ["O", 0.1587, 0.5165, 0.8144], ["O", 0.9567, 0.8803, 0.8829], ["O", 0.7912, 0.5148, 0.9353], ["Ga", 0.0133, 0.1593, 0.8394], ["O", 0.0468, 0.0985, 0.8925], ["Ga", 0.2451, 0.3227, 0.5569], ["O", 0.2745, 0.3571, 0.8937], ["O", 0.6336, 0.8352, 0.5236], ["O", 0.9073, 0.6633, 0.8237], ["Hf", 0.707, 0.8173, 0.6865], ["O", 0.224, 0.4855, 0.5524], ["Hf", 0.4586, 0.6477, 0.7322], ["O", 0.0216, 0.0976, 0.7844], ["Hf", 0.5373, 0.1131, 0.672], ["O", 0.636, 0.343, 0.5351], ["O", 0.7771, 0.655, 0.7419], ["O", 0.4029, 0.9206, 0.4931], ["O", 0.8845, 0.1489, 0.5211], ["Hf", 0.2438, 0.8978, 0.7504], ["O", 0.4046, 0.2691, 0.5507], ["O", 0.7218, 0.1171, 0.6746], ["O", 0.6843, 0.6533, 0.592], ["O", 0.1756, 0.2133, 0.846], ["O", 0.1417, 0.2595, 0.5177], ["Hf", 0.578, 0.4713, 0.8249], ["O", 0.1888, 0.8844, 0.9334], ["O", 0.0569, 0.3186, 0.9408], ["Ga", 0.5031, 0.2938, 0.5019], ["Ga", 0.7601, 0.0508, 0.62], ["O", 0.1388, 0.7157, 0.8693], ["O", 0.728, 0.7925, 0.9051], ["Ga", 0.1001, 0.7317, 0.6491], ["O", 0.4395, 0.9078, 0.8832], ["O", 0.5987, 0.2985, 0.8177], ["Ga", 0.0092, 0.793, 0.8353], ["O", 0.6211, 0.3247, 0.7011], ["O", 0.4697, 0.7368, 0.6062], ["Hf", 0.4751, 0.8237, 0.545], ["Hf", 0.5482, 0.5862, 0.6292], ["O", 0.3877, 0.9362, 0.5855], ["Hf", 0.8564, 0.7423, 0.5985], ["Ga", 0.2307, 0.6687, 0.8159], ["Hf", 0.8968, 0.3768, 0.9157], ["O", 0.6525, 0.435, 0.6135], ["O", 0.2529, 0.0811, 0.7608], ["O", 0.7513, 0.8867, 0.6285], ["Ga", 0.7287, 0.1681, 0.9346], ["O", 0.4397, 0.2607, 0.6496], ["O", 0.1666, 0.052, 0.6192], ["Hf", 0.9738, 0.9889, 0.528], ["O", 0.8399, 0.0928, 0.8349], ["Ga", 0.9758, 0.2823, 0.5258], ["Hf", 0.2575, 0.185, 0.6531], ["Hf", 0.1661, 0.4901, 0.736], ["Hf", 0.7045, 0.5199, 0.5494], ["O", 0.9161, 0.0555, 0.7097], ["Hf", 0.7739, 0.9381, 0.8741], ["O", 0.1019, 0.1039, 0.9709], ["O", 0.8872, 0.8632, 0.5559], ["O", 0.6502, 0.06, 0.8914], ["O", 0.9905, 0.5124, 0.7568], ["O", 0.3711, 0.0387, 0.6632], ["Hf", 0.4102, 0.8596, 0.6512], ["O", 0.9832, 0.3867, 0.5691], ["O", 0.4077, 0.9444, 0.7871], ["O", 0.4915, 0.1641, 0.7315], ["O", 0.2882, 0.6081, 0.7564], ["O", 0.2737, 0.3792, 0.7042], ["O", 0.3972, 0.8331, 0.9682], ["Hf", 0.1815, 0.2097, 0.9138], ["O", 0.6337, 0.5824, 0.4954], ["O", 0.3614, 0.7375, 0.8402], ["Ga", 0.4886, 0.8387, 0.822], ["O", 0.1166, 0.1715, 0.6912], ["O", 0.5132, 0.4916, 0.7622], ["Hf", 0.8958, 0.5716, 0.7049], ["O", 0.5794, 0.4645, 0.8924], ["O", 0.8906, 0.3694, 0.4834], ["O", 0.1433, 0.9011, 0.5371], ["O", 0.0827, 0.0609, 0.4753], ["O", 0.0608, 0.5712, 0.4923], ["O", 0.2096, 0.2922, 0.6109], ["O", 0.5669, 0.7094, 0.6821], ["O", 0.8622, 0.5966, 0.5492], ["O", 0.5693, 0.1798, 0.9539], ["Hf", 0.7416, 0.7448, 0.7956], ["O", 0.4738, 0.6575, 0.9126], ["Hf", 0.0414, 0.5402, 0.5535], ["Hf", 0.2573, 0.3637, 0.8262], ["O", 0.625, 0.6526, 0.9765], ["O", 0.6184, 0.1454, 0.6059], ["Hf", 0.4751, 0.073, 0.902], ["O", 0.8753, 0.8752, 0.808], ["O", 0.5525, 0.7362, 0.7753], ["O", 0.1337, 0.9232, 0.7057], ["O", 0.8472, 0.2701, 0.9675], ["O", 0.9362, 0.8546, 0.9774], ["O", 0.3591, 0.6997, 0.5221], ["Hf", 0.3354, 0.7769, 0.9084], ["Ga", 0.1258, 0.1811, 0.7499], ["O", 0.2362, 0.8048, 0.6304], ["O", 0.784, 0.4396, 0.8144], ["O", 0.3567, 0.8007, 0.7116], ["O", 0.7604, 0.2794, 0.8923], ["Hf", 0.4097, 0.1247, 0.7869], ["O", 0.3998, 0.4755, 0.8417], ["O", 0.9861, 0.847, 0.6433], ["Hf", 0.4074, 0.4787, 0.9091], ["Hf", 0.6566, 0.6341, 0.9098], ["Hf", 0.8552, 0.0247, 0.7677], ["O", 0.5651, 0.935, 0.6726], ["O", 0.8293, 0.0301, 0.9377], ["O", 0.4701, 0.5013, 0.5784]]}, "definitions": "The barrier for holes is the channel's valence edge less the insulator's, and that for electrons is the insulator's conduction edge less the channel's. By our own rule, the glass's valence edge passes over one filled level for every 20 anions, which in oxides usually puts it 0.2 to 0.7 eV under the highest, and with nitrogen can put it further. Its conduction edge passes over up to as many empty levels that are spread over fewer than ten atoms.", "run_times": ["r²SCAN and HSE06 on the channel's crystal in our DFT code (8 atoms): 85 s on 16 vCPUs (Intel Xeon).", "melt, quench and vibrations of the glass with PET-MAD, 6 runs (114 atoms): 1,248 to 3,515 s each on 4 vCPUs (AMD EPYC, Intel Xeon).", "r²SCAN relaxation of the glass in our DFT code, 6 runs (114 atoms): 141 to 385 s each on 16 vCPUs (AMD EPYC).", "levels of the glass in our DFT code, once with HSE06 and twice with dielectric-dependent PBE0, 6 runs (114 atoms): 635 to 1,113 s each on 16 vCPUs (AMD EPYC, Intel Xeon).", "melt and quench of the insulator on the channel with PET-MAD, 10 runs (234 atoms): 685 to 1,443 s each on 16 vCPUs (AMD EPYC, Intel Xeon).", "r²SCAN relaxation of the stack in our DFT code, 10 runs (234 atoms): 207 to 886 s each on 16 vCPUs (AMD EPYC, Intel Xeon)."]}